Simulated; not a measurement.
{"material": "amorphous SiO₂/largely crystalline HfO₂ with an oxide layer of 75% W and 25% Pb", "family": "dipole layers between amorphous silica and largely crystalline hafnia", "design": {"dopant": "Pb", "codopant": "W", "share": 75}, "added_cations_1e14_per_cm2": {"Pb": 1.81, "W": 5.44}, "method": "Learned potentials made this structure. NEP89 quenched the two films, and PET-MAD relaxed them, and then, with every mass set to 25 u, melted the middle of the stack at 5000 K, held it at 3200 K for 4.5 ps, cooled it to 1400 K in 9 ps and then to 100 K, and relaxed it. r²SCAN at 500 eV (PAW, Γ point, dipole correction) then relaxed it for up to 12 steps, towards 0.12 eV/Å. Atoms tagged 0 stayed where the potentials put them, and those tagged 2 moved as one body. The undoped stacks' and crystalline oxides' values were calculated beforehand in the DFT code, with the same PAW files. A threshold shift is the vacuum step of a blank, which is the same stack with a layer of HfO₂, less this stack's.", "check_against_measurements": "This method missed its check: for six elements, differences between mean shifts were 0.32 V off, where 0.25 was allowed and predicting no change gives 0.44. That supports a large change's direction, and not its size. The other quantities are unchecked. No measured shift was compared for Pb. No measured shift was compared for W.", "limits": "There is no silicon channel, gate metal or fixed charge, and the layer was put at the interface by hand. The potentials have no explicit long-range electrostatics. PET-MAD's energies favour large dipoles more than r²SCAN's do, so it probably exaggerates differences between layers. The slab's free faces can set its gap. The melt's height is fixed by an assumed volume for each oxide, which the added thickness mostly repeats.", "note": "This is one small glass. Its step scatters from glass to glass by 0.6 to 1.2 V, depending on the layer, so only the mean of many is a prediction. A state's shares are as the DFT code divides it among the atoms, and another division would give other shares.", "zero_of_the_shifts": "The blank only adds HfO₂ to HfO₂, which should shift nothing, yet its vacuum step lies 0.26 ± 0.05 V from that of the stack with no layer, for an unknown cause. So the zero of these shifts is unsure by about that much, and those from the blank were mostly more negative than the measured ones.", "threshold_shift_of_all_cells_V": {"mean": -0.523, "standard_error": 0.065, "cells": 128, "mean_from_the_stack_with_no_layer": -0.258}, "r2SCAN": {"vacuum_step_hafnia_less_silica_eV": -0.369, "slab_gap_eV": 2.319, "highest_filled_state_shares": {"O": 0.95, "Si": 0.0, "Hf": 0.05, "W": 0.0, "Pb": 0.0}, "lowest_empty_state_shares": {"O": 0.4, "Si": 0.02, "Hf": 0.0, "W": 0.58, "Pb": 0.0}, "threshold_shift_V": -1.092, "largest_force_left_eV_per_angstrom": 0.09, "dopants": {"Pb": {"effective_coordination_number": 2.89, "oxygen_bond_angstrom": 2.277, "share_of_its_oxygens_on_Si": 0.2, "share_of_its_oxygens_on_Hf": 0.4}, "W": {"effective_coordination_number": 4.48, "oxygen_bond_angstrom": 1.825, "share_of_its_oxygens_on_Si": 0.19, "share_of_its_oxygens_on_Hf": 0.5}}, "Si_O_Si_bridges": 45, "oxygens_on_one_Si": 6, "O_O_bonds": 0}, "structure_from_the_learned_potentials": {"cell_angstrom": [10.5, 10.5, 31.0], "elements": "O Si O O O O O O O O O O O Si Si Si O O Si Si O O O O Si Si O Si Si O Si O Si O O O O Si O Si Si O O O Si O O O O O Si O O O O O O O Si O Si O Si O O Si Si Si Si O O O Hf O O Hf Hf O O O O O O O O O O O O Hf O O O Hf O Hf O O O O O O Hf O Hf O O Hf Hf Hf O O Hf O O O Hf Hf O O O O Hf O Hf Hf O Hf O Hf O Hf O O Hf Hf O O O Hf O O O Hf O O W Pb W O O O O Pb O O W O O O O O O O O O W O O W W O", "tags": "0110011100010000110011011111000110010011100000101001011000011110001100111112112222211121222111121121222111221121222211221121212211222112221112121111111111111111111111111111", "positions_angstrom": [[9.02, 7.674, 6.336], [6.947, 7.976, 13.857], [3.334, 7.421, 10.735], [6.569, 7.898, 8.946], [5.704, 0.952, 7.987], [2.853, 10.416, 16.732], [6.605, 6.616, 13.021], [2.335, 1.95, 9.832], [7.184, 9.766, 6.398], [5.627, 4.313, 5.77], [6.888, 3.154, 7.654], [1.164, 3.581, 11.793], [9.786, 10.264, 6.295], [10.114, 6.482, 6.674], [3.222, 9.884, 6.616], [6.782, 3.162, 6.026], [8.544, 7.981, 14.193], [10.355, 8.34, 12.356], [4.653, 4.762, 7.035], [9.652, 3.538, 6.31], [5.646, 6.057, 10.65], [0.829, 6.668, 10.617], [3.261, 10.345, 8.168], [5.77, 2.743, 10.032], [5.529, 5.693, 12.223], [2.302, 6.369, 10.059], [2.2, 9.864, 10.508], [9.997, 7.099, 11.369], [9.175, 4.836, 8.932], [6.327, 1.685, 5.536], [5.993, 0.391, 6.464], [7.287, 9.909, 10.6], [3.325, 8.945, 11.279], [0.166, 2.249, 6.169], [3.303, 5.57, 6.611], [9.341, 3.293, 12.929], [5.41, 5.811, 8.001], [2.508, 6.942, 7.028], [4.737, 9.708, 11.1], [5.343, 2.735, 11.597], [7.83, 8.701, 9.65], [2.224, 7.022, 8.62], [3.272, 8.268, 6.536], [9.987, 6.098, 8.266], [8.67, 9.215, 6.826], [1.891, 0.118, 5.994], [8.726, 7.632, 10.522], [4.352, 3.371, 7.872], [5.964, 1.305, 12.14], [10.084, 5.055, 5.864], [0.534, 0.724, 6.698], [9.701, 4.243, 10.319], [1.067, 7.062, 6.316], [8.76, 4.646, 16.914], [5.881, 4.088, 12.361], [8.748, 9.251, 8.448], [8.274, 3.358, 5.454], [9.363, 3.619, 7.894], [5.638, 2.512, 8.46], [3.732, 2.875, 11.729], [6.142, 10.215, 11.73], [4.052, 6.056, 12.87], [10.113, 4.201, 11.89], [4.597, 10.316, 5.896], [0.81, 0.624, 8.328], [6.348, 6.304, 9.201], [2.44, 3.274, 10.813], [3.115, 7.192, 13.604], [2.168, 0.381, 9.217], [7.698, 5.417, 9.196], [6.558, 9.332, 13.032], [2.689, 4.778, 10.112], [8.834, 4.894, 21.507], [0.049, 6.166, 21.442], [7.22, 8.93, 21.941], [2.002, 0.73, 25.113], [2.134, 10.19, 21.416], [3.69, 6.088, 21.716], [3.751, 7.129, 25.545], [3.751, 9.936, 25.485], [7.25, 9.938, 25.493], [7.253, 1.879, 25.544], [3.752, 4.687, 25.49], [0.332, 0.749, 21.439], [3.701, 3.606, 21.892], [10.129, 6.533, 18.749], [8.992, 4.733, 23.537], [8.918, 1.854, 15.687], [9.0, 7.455, 23.729], [9.001, 0.733, 25.115], [5.5, 9.981, 23.532], [3.332, 2.118, 17.883], [4.701, 9.175, 19.571], [7.169, 2.368, 20.017], [1.934, 6.323, 19.896], [2.002, 5.981, 25.118], [9.506, 8.651, 19.835], [5.27, 6.304, 19.786], [8.99, 9.982, 23.531], [3.836, 0.884, 21.71], [7.249, 4.689, 25.499], [5.5, 4.733, 23.536], [5.503, 0.732, 25.117], [8.435, 9.678, 17.136], [5.566, 5.126, 21.352], [7.19, 9.648, 19.604], [3.751, 1.877, 25.543], [0.252, 3.318, 24.017], [9.217, 1.124, 17.531], [3.766, 2.395, 20.265], [1.999, 4.729, 23.535], [5.698, 10.2, 17.134], [3.753, 8.567, 24.014], [2.002, 2.202, 23.726], [5.502, 7.454, 23.732], [1.999, 9.978, 23.53], [2.022, 4.904, 21.445], [0.165, 2.368, 20.224], [0.249, 9.937, 25.483], [0.252, 7.129, 25.543], [3.753, 8.776, 21.828], [0.373, 8.69, 21.89], [0.252, 8.566, 24.013], [5.348, 1.117, 19.638], [7.252, 3.322, 24.02], [8.813, 10.081, 21.282], [7.253, 7.131, 25.546], [3.752, 3.318, 24.017], [0.241, 3.615, 21.9], [4.035, 0.12, 18.311], [0.253, 1.878, 25.542], [9.0, 5.983, 25.12], [5.504, 2.205, 23.731], [1.835, 8.734, 19.88], [5.556, 10.114, 21.323], [5.503, 5.982, 25.121], [9.002, 2.206, 23.729], [0.25, 4.687, 25.488], [0.414, 0.156, 16.969], [3.733, 7.393, 20.095], [8.978, 3.578, 19.953], [2.002, 7.452, 23.728], [5.486, 3.58, 19.974], [7.251, 8.572, 24.017], [0.541, 9.291, 14.766], [0.402, 2.282, 18.131], [10.197, 5.639, 17.171], [10.219, 1.515, 13.912], [10.449, 7.838, 14.172], [3.147, 8.666, 12.883], [7.45, 2.171, 17.964], [1.525, 6.826, 13.745], [3.627, 7.297, 15.129], [7.136, 3.25, 16.017], [2.483, 0.698, 19.642], [7.244, 3.558, 21.868], [1.766, 1.416, 16.974], [1.971, 3.415, 20.042], [1.566, 2.151, 15.402], [5.151, 5.332, 16.426], [7.353, 6.085, 21.387], [10.278, 6.808, 15.771], [9.064, 1.005, 19.662], [6.116, 7.96, 15.233], [3.834, 7.46, 17.799], [7.219, 0.924, 21.467], [4.911, 7.019, 16.458], [1.118, 4.704, 17.073], [9.762, 5.792, 12.34], [6.935, 9.182, 17.928], [0.412, 7.607, 20.289], [6.53, 7.453, 17.647]]}, "structure_after_r2SCAN": {"cell_angstrom": [10.5, 10.5, 31.0], "elements": "O Si O O O O O O O O O O O Si Si Si O O Si Si O O O O Si Si O Si Si O Si O Si O O O O Si O Si Si O O O Si O O O O O Si O O O O O O O Si O Si O Si O O Si Si Si Si O O O Hf O O Hf Hf O O O O O O O O O O O O Hf O O O Hf O Hf O O O O O O Hf O Hf O O Hf Hf Hf O O Hf O O O Hf Hf O O O O Hf O Hf Hf O Hf O Hf O Hf O O Hf Hf O O O Hf O O O Hf O O W Pb W O O O O Pb O O W O O O O O O O O O W O O W W O", "tags": "0110011100010000110011011111000110010011100000101001011000011110001100111112112222211121222111121121222111221121222211221121212211222112221112121111111111111111111111111111", "positions_angstrom": [[9.02, 7.674, 6.336], [7.032, 7.981, 13.809], [3.283, 7.4, 10.77], [6.569, 7.898, 8.946], [5.704, 0.952, 7.987], [3.127, 10.608, 16.777], [6.682, 6.612, 12.988], [2.349, 1.943, 9.825], [7.184, 9.766, 6.398], [5.627, 4.313, 5.77], [6.888, 3.154, 7.654], [1.18, 3.598, 11.763], [9.786, 10.264, 6.295], [10.114, 6.482, 6.674], [3.222, 9.884, 6.616], [6.782, 3.162, 6.026], [8.638, 8.021, 14.075], [10.52, 8.308, 12.308], [4.653, 4.762, 7.035], [9.652, 3.538, 6.31], [5.644, 6.063, 10.647], [0.793, 6.567, 10.56], [3.261, 10.345, 8.168], [5.771, 2.748, 10.027], [5.571, 5.7, 12.228], [2.291, 6.345, 10.052], [2.203, 9.858, 10.504], [10.023, 7.085, 11.369], [9.175, 4.836, 8.932], [6.327, 1.685, 5.536], [5.993, 0.391, 6.464], [7.279, 9.924, 10.572], [3.318, 8.932, 11.293], [0.166, 2.249, 6.169], [3.303, 5.57, 6.611], [9.401, 3.27, 12.953], [5.41, 5.811, 8.001], [2.508, 6.942, 7.028], [4.738, 9.672, 11.074], [5.348, 2.736, 11.595], [7.833, 8.701, 9.656], [2.224, 7.022, 8.62], [3.272, 8.268, 6.536], [9.987, 6.098, 8.266], [8.67, 9.215, 6.826], [1.891, 0.118, 5.994], [8.738, 7.656, 10.554], [4.352, 3.371, 7.872], [5.938, 1.29, 12.117], [10.084, 5.055, 5.864], [0.534, 0.724, 6.698], [9.67, 4.234, 10.328], [1.067, 7.062, 6.316], [8.872, 4.751, 17.045], [5.898, 4.087, 12.348], [8.748, 9.251, 8.448], [8.274, 3.358, 5.454], [9.363, 3.619, 7.894], [5.638, 2.512, 8.46], [3.738, 2.88, 11.721], [6.133, 10.204, 11.708], [4.122, 6.082, 12.906], [10.121, 4.194, 11.894], [4.597, 10.316, 5.896], [0.81, 0.624, 8.328], [6.348, 6.304, 9.201], [2.454, 3.275, 10.797], [3.208, 7.219, 13.672], [2.168, 0.381, 9.217], [7.698, 5.417, 9.196], [6.571, 9.319, 12.995], [2.714, 4.763, 10.076], [9.016, 4.959, 21.6], [0.216, 6.24, 21.518], [7.42, 9.007, 22.017], [2.195, 0.8, 25.205], [2.348, 10.256, 21.501], [3.884, 6.167, 21.817], [3.944, 7.199, 25.637], [3.944, 10.006, 25.578], [7.443, 10.008, 25.586], [7.446, 1.949, 25.636], [3.945, 4.756, 25.583], [0.545, 0.81, 21.524], [3.91, 3.688, 21.972], [10.313, 6.632, 18.813], [9.185, 4.803, 23.629], [9.142, 2.028, 15.797], [9.194, 7.524, 23.822], [9.194, 0.802, 25.208], [5.693, 10.051, 23.624], [3.568, 2.246, 18.039], [4.855, 9.253, 19.694], [7.378, 2.432, 20.092], [2.12, 6.389, 19.996], [2.195, 6.051, 25.21], [9.692, 8.739, 19.916], [5.454, 6.372, 19.87], [9.184, 10.052, 23.624], [4.037, 0.962, 21.794], [7.442, 4.759, 25.591], [5.694, 4.803, 23.629], [5.696, 0.801, 25.209], [8.706, 9.772, 17.199], [5.756, 5.187, 21.443], [7.37, 9.683, 19.642], [3.944, 1.947, 25.636], [0.445, 3.387, 24.11], [9.479, 1.213, 17.616], [3.973, 2.477, 20.334], [2.192, 4.798, 23.627], [5.929, 10.234, 17.215], [3.946, 8.637, 24.107], [2.195, 2.272, 23.818], [5.695, 7.524, 23.824], [2.192, 10.047, 23.622], [2.223, 4.975, 21.546], [0.366, 2.44, 20.333], [0.442, 10.006, 25.575], [0.446, 7.199, 25.636], [3.941, 8.844, 21.929], [0.573, 8.74, 21.975], [0.445, 8.636, 24.106], [5.564, 1.174, 19.72], [7.445, 3.392, 24.113], [9.008, 10.144, 21.368], [7.446, 7.2, 25.638], [3.945, 3.388, 24.109], [0.432, 3.688, 21.994], [4.26, 0.181, 18.418], [0.446, 1.948, 25.635], [9.193, 6.053, 25.213], [5.697, 2.274, 23.824], [2.011, 8.805, 19.95], [5.748, 10.183, 21.418], [5.696, 6.052, 25.214], [9.195, 2.276, 23.822], [0.444, 4.757, 25.581], [0.656, 0.378, 16.833], [3.922, 7.456, 20.193], [9.184, 3.643, 20.036], [2.195, 7.521, 23.82], [5.695, 3.643, 20.051], [7.444, 8.641, 24.11], [0.603, 9.345, 14.699], [0.645, 2.356, 18.244], [10.303, 5.76, 17.224], [10.496, 1.671, 14.084], [10.537, 7.863, 14.151], [3.19, 8.675, 12.903], [7.674, 2.215, 18.041], [1.623, 6.831, 13.834], [3.779, 7.363, 15.17], [7.305, 3.305, 16.133], [2.706, 0.746, 19.721], [7.442, 3.614, 21.95], [2.042, 1.597, 17.04], [2.168, 3.481, 20.154], [1.93, 2.437, 15.515], [5.27, 5.41, 16.508], [7.535, 6.147, 21.492], [10.309, 6.926, 15.806], [9.282, 1.064, 19.732], [6.287, 7.981, 15.226], [4.042, 7.604, 17.849], [7.429, 0.985, 21.528], [5.088, 7.104, 16.506], [1.215, 4.824, 17.072], [9.788, 5.788, 12.354], [7.197, 9.231, 17.961], [0.592, 7.684, 20.38], [6.753, 7.507, 17.64]]}, "run_times": ["melt and quench of 2 cells with the learned potential PET-MAD, 64 runs (172 atoms): 2,232 to 5,396 s each on 4 vCPUs (AMD EPYC, Intel Xeon).", "r²SCAN relaxation, 128 runs (172 atoms): 120 to 1,000 s each on 16 vCPUs (AMD EPYC, Intel Xeon).", "HSE06 single point, 4 runs (172 atoms): 479 to 562 s each on 16 vCPUs (AMD EPYC)."]}